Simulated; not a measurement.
{"formula": "InGa2Sn", "space_group": "Pmmn", "property": "optical response and colour of a metal", "method": {"name": "r²SCAN", "program": "dft", "known_error": "In our tests on 21 metals, its reflectance near 633 nm missed the measured one by 4 percentage points in the median, but by 19 to 28 in copper, TiN and AuAl₂, and in an earlier test by 38 in VN."}, "notes": ["The spectrum is that of independent particles, without local fields or spin–orbit coupling. The free electrons' damping isn't calculated, but taken as 0.1 eV. The transitions between bands are smeared by 0.1 eV, and their lifetimes, which would smooth peaks and dips, are left out.", "A reflectance is a flat surface's at normal incidence, and the colour is that of its mirror reflection in daylight. They and ε are means over polarisations. The film is free-standing and has that mean ε, and the sunlight is AM1.5G. The sphere is far smaller than the wavelength, and a value for a range is a mean over photon energy.", "The lowest plasmon is taken as the first energy at which ε₁ rises through zero with an ε₂ under 2, or under 5 if that zero is sharp. The strongest peak of energy loss can lie far higher. Over 8 eV ε₁ often grazes zero, so the plasmon can be many eV wide, and another zero could have counted. Its energy hasn't been tested against measurement.", "The remaining notes are on the crystal's structure and ground state.", "r²SCAN puts grey tin, the reference for Sn, about 0.1 eV per atom too far below white tin, the metal (against the real difference in Mehl et al., arXiv:2010.07168). So a metal's formation energy can be about 0.1 eV too high for each Sn atom, as our fit to measured intermetallics also finds, with a wide scatter. That changes its energy above the hull only where elemental Sn is a competing phase."], "caution": "The crystal's structure or ground state is in some doubt; see the notes after the results.", "values": {"unscreened_plasma_energy_of_free_electrons_eV": 8.89, "least_unscreened_plasma_energy_over_polarisations_eV": 7.85, "polarisation_of_plasmon_and_onset": "along a", "lowest_plasmon_eV": 12.8, "interband_onset_eV": null, "reflectance_percent": {"450 nm": 88, "550 nm": 87, "633 nm": 87, "650 nm": 87}, "permittivity_at_633_nm": {"ε1": -40, "ε2": 22}, "interband_ε2": {"0.5 eV": 181, "0.75 eV": 88, "1 eV": 56, "1.25 eV": 42, "1.5 eV": 36, "2 eV": 20, "3 eV": 6.0, "5 eV": 2.3}, "plasmonic_quality_−ε1/ε2_at_633_nm": 1.8, "colour_CIELAB": {"L*": 95, "a*": 0, "b*": 0, "C*": 0}, "sunlight_absorbed_by_an_opaque_piece_percent": 12, "daylight_through_a_10_nm_film_percent": 12, "width_of_hyperbolic_range_eV": 0.0, "absorption_of_a_small_sphere_in_water_um2_per_um3": {"400 to 700 nm": 4.2, "700 to 1350 nm": 1.2}, "mean_interband_ε2_from_800_to_2500_nm": 70}, "structure": {"origin_choice": 2, "cell": {"a": 3.707, "b": 5.571, "c": 8.883}, "sites": [["In", "2a", 0.25, 0.25, -0.059], ["Ga", "2a", 0.25, 0.25, 0.4093], ["Ga", "2b", 0.25, 0.75, 0.8068], ["Sn", "2b", 0.25, 0.75, 0.3417]], "relaxed_in": "r²SCAN", "starting_structure": "a calculated one from the Alexandria database"}, "ground_state": {"method": "r²SCAN", "program": "dft", "energy_above_hull_meV_per_atom": 116, "magnetic_order": "none"}, "notes_on_the_results": {"notes": ["The free electrons' plasma energy is 8.89 eV (10.0 along a, 8.7 along b and 7.8 along c). The plasmon is given for light polarised along a, where the crystal conducts best. With the transitions between bands, the lowest plasmon lies at 12.80 eV, where that polarisation's ε₁ rises through zero and ε₂, with the free electrons' part, is 0.19.", "For light polarised along a, the ε₂ of the transitions between bands is already over 1 at 0.3 eV, the lowest energy that is looked at, so no onset is given. A clear window, in which it stays under 1 just above the plasmon, is looked for only where the plasmon lies under 5 eV.", "At 633 nm, depending on the polarisation, it reflects 90% along a, 88% along b and 83% along c, a contrast of 7 points.", "The absorption of a small sphere of it in water has no strong, clear peak between 0.5 and 5 eV, but rises to 87 μm² per μm³ by 5 eV. The sphere's plasmon needs ε₁ near −3.5 and a small ε₂.", "The remaining notes are on the crystal's structure and ground state.", "The crystal's relaxation moved far from the starting structure."]}, "run_times": {"this_property": ["r²SCAN single point with independent-particle optics (8 atoms, 324 k-points, 162-point k-mesh for the optics, 109 bands, k·p interpolation between the k-points): 2.2 min on 4 vCPUs (Intel Xeon)."]}}